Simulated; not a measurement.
{"formula": "CaMo2O7", "space_group": "P2_1", "property": "elastic stiffness", "method": {"name": "r²SCAN, from the stresses under strains of about 1% with the atoms relaxed, at 0 K", "program": "dft", "known_error": "In our tests of r²SCAN on semiconductors and insulators without moments, the bulk modulus was typically 6% from the measured one (167 crystals), and the shear modulus 4%, mostly too high (57)."}, "notes": ["The constants are the independent ones, in Voigt's notation, with x along a and y in the plane of a and b.", "The first three moduli are a polycrystal's, as Hill's means of Reuss's and Voigt's bounds, and they give the sound speeds and the Debye temperature. The hydrostatic bulk modulus is a single crystal's, in the limit of zero pressure. The minimum conductivity is Cahill's estimate of what vibrations alone would carry in the same solid fully disordered, at high temperature, and isn't the crystal's.", "An elastically stable crystal can still have unstable vibrations.", "The remaining notes are on the crystal's structure and ground state.", "In a wide-gap oxide of Ti, V, Nb, Ta, Mo or W, the gap in r²SCAN is typically 0 to 15% below the measured edge of absorption, by our tests."], "caution": "Some of these results are doubtful; see the notes after them.", "structure": {"cell": {"a": 6.99, "b": 7.333, "c": 7.359, "beta": 100.93}, "sites": [["Ca", "2a", 0.1264, 0, 0.0391], ["Mo", "2a", 0.2429, 0.1082, 0.5648], ["Mo", "2a", 0.3541, 0.5095, 0.0878], ["O", "2a", 0.1019, 0.0457, 0.7267], ["O", "2a", 0.1699, 0.9959, 0.3533], ["O", "2a", 0.1865, 0.6843, 0.012], ["O", "2a", 0.2056, 0.3163, 0.0663], ["O", "2a", 0.2274, 0.3369, 0.5315], ["O", "2a", 0.4765, 0.9905, 0.0546], ["O", "2a", 0.4925, 0.548, 0.3247]], "relaxed_in": "r²SCAN", "starting_structure": "a calculated one from the Alexandria database"}, "values": {"bulk_modulus_GPa": 22.9, "shear_modulus_GPa": 13.0, "young_modulus_GPa": 32.9, "poisson_ratio": 0.26, "elastically_stable": true, "elastic_constants_GPa": {"C11": 63.2, "C12": 12.2, "C13": 12.1, "C22": 51.6, "C23": -5.1, "C33": 61.1, "C44": 5.2, "C55": 10.1, "C66": 12.1, "C15": 8.2, "C25": 5.0, "C35": -3.9, "C46": 1.7}, "density_g_per_cm3": 3.08, "hydrostatic_bulk_modulus_GPa": 22.0, "bulk_modulus_bounds_GPa": [22.0, 23.8], "shear_modulus_bounds_GPa": [10.1, 15.9], "universal_anisotropy_index": 2.9, "bulk_over_shear_modulus": 1.76, "young_moduli_along_x_y_z_GPa": [51.0, 47.4, 54.9], "linear_compressibilities_along_x_y_z_per_TPa": [10.8, 19.5, 15.1], "longitudinal_sound_speed_km_per_s": 3.61, "transverse_sound_speed_km_per_s": 2.06, "mean_sound_speed_km_per_s": 2.29, "debye_temperature_K": 257, "minimum_lattice_thermal_conductivity_W_per_m_K": 0.61}, "ground_state": {"method": "r²SCAN", "program": "dft", "energy_above_hull_meV_per_atom": 98, "magnetic_order": "none"}, "notes_on_the_results": {"notes": ["The crystal is so anisotropic that its polycrystal's shear modulus, and what follows from that, is only a rough guide."]}, "run_times": {"this_property": ["r²SCAN relaxation in a fixed cell for the elastic constants, 9 runs (20 atoms, 60 k-points): from 22 s (3 steps) to 60 s (7 steps) on 16 vCPUs (AMD EPYC), summing to 6.0 min."]}}